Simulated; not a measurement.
{"formula": "ZnSO4·H2O", "space_group": "C2/c", "property": "elastic stiffness", "method": {"name": "r²SCAN, from the stresses under strains of about 1% with the atoms relaxed, at 0 K", "program": "dft", "known_error": "In our tests of r²SCAN on semiconductors and insulators without moments, the bulk modulus was typically 6% from the measured one (167 crystals), and the shear modulus 4%, mostly too high (57)."}, "notes": ["The constants are the independent ones, in Voigt's notation, with x along a and y in the plane of a and b.", "The first three moduli are a polycrystal's, as Hill's means of Reuss's and Voigt's bounds, and they give the sound speeds and the Debye temperature. The hydrostatic bulk modulus is a single crystal's, in the limit of zero pressure. The minimum conductivity is Cahill's estimate of what vibrations alone would carry in the same solid fully disordered, at high temperature, and isn't the crystal's.", "An elastically stable crystal can still have unstable vibrations.", "The remaining notes are on the crystal's structure and ground state.", "The gap in r²SCAN is typically 20 to 30% too narrow, by our tests."], "values": {"bulk_modulus_GPa": 62.0, "shear_modulus_GPa": 28.0, "young_modulus_GPa": 73.1, "poisson_ratio": 0.3, "elastically_stable": true, "elastic_constants_GPa": {"C11": 148, "C12": 71.5, "C13": 36.6, "C22": 89.1, "C23": 33.1, "C33": 85.5, "C44": 26.6, "C55": 37.8, "C66": 24.5, "C15": -26.2, "C25": -9.2, "C35": -8.6, "C46": 4.2}, "density_g_per_cm3": 3.36, "hydrostatic_bulk_modulus_GPa": 56.7, "bulk_modulus_bounds_GPa": [56.7, 67.3], "shear_modulus_bounds_GPa": [26.2, 29.9], "universal_anisotropy_index": 0.9, "bulk_over_shear_modulus": 2.21, "young_moduli_along_x_y_z_GPa": [80.6, 51.1, 71.8], "linear_compressibilities_along_x_y_z_per_TPa": [2.29, 6.71, 8.64], "longitudinal_sound_speed_km_per_s": 5.43, "transverse_sound_speed_km_per_s": 2.89, "mean_sound_speed_km_per_s": 3.23, "debye_temperature_K": 448, "minimum_lattice_thermal_conductivity_W_per_m_K": 1.4}, "measured": ["Measured: density 3.321 g/cm³ (gunningite, calculated from X-ray cell).", "Measured: density 3.2 g/cm³ (monoclinic)."], "structure": {"cell": {"a": 6.822, "b": 7.713, "c": 7.497, "beta": 116.1}, "sites": [["Zn", "4c", 0.25, 0.25, 0], ["H", "8f", 0.0878, 0.0415, 0.7056], ["S", "4e", 0, 0.4103, 0.25], ["O", "4e", 0, 0.8837, 0.25], ["O", "8f", 0.0179, 0.3016, 0.0968], ["O", "8f", 0.1975, 0.4771, 0.8408]], "relaxed_in": "r²SCAN", "starting_structure": "a measured one from the Crystallography Open Database"}, "ground_state": {"method": "r²SCAN", "program": "dft", "energy_above_hull_meV_per_atom": 0, "magnetic_order": "none"}, "run_times": {"this_property": ["r²SCAN relaxation in a fixed cell for the elastic constants, 9 runs (18 atoms, 128 k-points): from 7 s (2 steps) to 29 s (8 steps) on 16 vCPUs (AMD EPYC), summing to 2.8 min."]}}